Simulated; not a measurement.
{"formula": "GdHIF", "space_group": "R-3m", "property": "refractive index and optical absorption", "method": {"name": "r²SCAN+rVV10 by independent particles, moved to HSE06's gap, without excitons, local fields, phonons or spin–orbit coupling", "program": "dft", "known_error": "We have no test on magnets, and in our tests on 54 other crystals with direct gaps over 1.2 eV, it missed the refractive index measured below the gap by 3% on average."}, "notes": ["In a magnet one shift for all transitions is crude, and those within an ion's own shell, which colour many such crystals, are missing. Local fields would lower the index and the absorption most for light polarised perpendicular to its layers. In our tests on four layered semiconductors, that index less the one within the layers was 0.2 to 0.6 too high, so a large birefringence may be half the real one, and a small one many times too small or of the wrong sign. If p, d or f levels of I form a band edge, spin–orbit coupling mixes them, which can brighten a weak or forbidden transition, though not one that parity forbids. r²SCAN+rVV10 misplaces the f levels of Gd, so the transitions from or to them are unreliable.", "Spin–orbit coupling, which is left out, narrows the band gap by an estimated 0.46 eV, and may move the onsets by as much.", "The onsets rest on HSE06's gap, which is too narrow in such halides, and leave out excitons, which lower a real edge and so take back part of that error. In our tests on five, that gap lay from 1.5 eV under the measured edge of absorption to 0.3 above it.", "The remaining notes are on the crystal's structure and ground state.", "The gap of a halide in r²SCAN+rVV10 is typically 25 to 35% too narrow, by our tests.", "With spin–orbit coupling a gap in r²SCAN+rVV10 is usually too narrow, so it needn't be nearer the real one than the gap without.", "r²SCAN+rVV10 can choose the wrong magnetic order, or give one to a crystal that really has none."], "caution": "The crystal's structure or ground state is in some doubt; see the notes after the results.", "values": {"refractive_index_at_long_wavelengths": 2.07, "electronic_permittivity": 4.27, "refractive_index_at_589_nm": 2.12, "refractive_index_at_589_nm_by_polarisation": {"across c": 2.13, "along c": 2.09}, "birefringence_at_long_wavelengths": 0.041, "birefringence_at_589_nm": 0.046, "abbe_number": 30, "onset_of_direct_absorption_at_1_per_μm_eV": 4.49, "onset_above_band_gap_eV": 0.12, "onset_of_direct_absorption_at_10_per_μm_eV": 5.03, "direct_absorption_at_589_nm_per_μm": 0, "efficiency_of_an_ideal_solar_cell_0.5_μm_thick_by_direct_absorption_percent": 0.0}, "structure": {"cell": {"a": 3.923, "c": 34.076}, "sites": [["Gd", "6c", 0, 0, 0.1165], ["H", "6c", 0, 0, 0.4509], ["I", "6c", 0, 0, 0.2815], ["F", "6c", 0, 0, 0.1854]], "relaxed_in": "r²SCAN+rVV10", "starting_structure": "a calculated one, made by putting other elements into a structure from the Materials Project or the Crystallography Open Database and relaxing it with the learned potential PET-OMat"}, "ground_state": {"method": "r²SCAN+rVV10", "program": "dft", "energy_above_hull_meV_per_atom": 41, "magnetic_order": "antiferromagnetic"}, "notes_on_the_results": {"notes": ["Every transition is moved up by 1.64 eV, which makes the least direct gap 4.37 eV, as in HSE06. That is also its band gap.", "The transition across r²SCAN+rVV10's least direct gap is forbidden or nearly so: its Kane energy 2|p|²/m is under 0.01 eV. The first transition at that point whose mean Kane energy is 1 eV or more lies 1.43 eV higher.", "The polarisations' onsets lie close together: their spread, from where one reaches 1 per μm to where all do, is 0.02 eV.", "Up to 11 eV, the mean ε₂, smoothed by 0.1 eV, has peaks of 1.1 at 5.3 eV and 8.0 at 7.4 eV.", "The remaining notes are on the crystal's structure and ground state.", "The ground state's band edges weren't searched for again with spin–orbit coupling, so its gap with that may be too wide."]}, "run_times": {"this_property": ["HSE06 single point with band energies (32 atoms, 12 k-points, bands at 7 k-points, spin-polarised): 4.0 min on 32 vCPUs (Intel Xeon).", "r²SCAN+rVV10 single point with independent-particle optics (32 atoms, 128 k-points, 64-point k-mesh for the optics, 386 bands, k·p interpolation between the k-points, spin-polarised): 11 min on 16 vCPUs (Intel Xeon).", "r²SCAN+rVV10 single point with independent-particle optics (32 atoms, 128 k-points, 1 k-point for the optics, 153 empty bands, spin-polarised): 3.2 min on 16 vCPUs (Intel Xeon).", "Together these used 5.9 vCPU-hours."]}}